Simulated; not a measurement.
{"formula": "LaAgSb2", "space_group": "P4/nmm", "property": "the elastic constants, and the bulk, shear and Young's moduli", "method": {"name": "small strains, starting from the crystal as relaxed in optB88-vdW", "program": "VASP 6.6.1", "run_in": "optB88-vdW", "as_run": ["VASP strained the relaxed crystal, in optB88-vdW."], "in_general": "The cell is strained slightly along each independent direction, its atoms are relaxed, and the elastic constants are read from the stresses, in the ground state's own method and magnetic order. The moduli are Hill's means for a dense polycrystal at 0 K. They say how a perfect crystal gives at first, and nothing of when it yields or breaks. Our DFT code, VASP or ABINIT gives the forces and stresses, and our own scripts fit the constants to them. Outside our DFT code they also relax the atoms, and they correct VASP's stress for its cutoff."}, "notes": ["VASP strained the relaxed crystal, in optB88-vdW."], "caution": "Some of these results are doubtful; see the notes after them.", "values": {"bulk_modulus_in_GPa": 63, "shear_modulus_in_GPa": 30, "Young's_modulus_in_GPa": 77}, "structure": {"origin_choice": 2, "cell": {"a": 4.439, "c": 10.912}, "sites": [["La", "2c", 0.25, 0.25, 0.2597], ["Ag", "2a", 0.75, 0.25, 0], ["Sb", "2b", 0.75, 0.25, 0.5], ["Sb", "2c", 0.25, 0.25, 0.8284]], "relaxed_in": "optB88-vdW", "starting_structure": "a calculated one from the Materials Project"}, "notes_on_the_results": {"notes": ["Elastic constants in GPa (atoms relaxed under strains of about 2%, x along a and y in the plane of a and b): C₁₁ = 109, C₁₂ = 51.2, C₁₃ = 44.5, C₃₃ = 80.9, C₄₄ = 27.4, C₆₆ = 45.0.", "A polycrystal, by Hill's mean: bulk modulus 63.4 GPa, shear modulus 29.7 GPa, Young's modulus 77.0 GPa, Poisson's ratio 0.30.", "A strain moves atoms by up to 0.10 Å, so a constant may depend on the strain's size."]}, "run_times": {"this_calculation": ["The learned potential PET-OMat, finite-difference Hessian to precondition DFT's relaxation, 5 runs (8 atoms): 10 to 13 s each on 4 vCPUs (AMD EPYC), summing to 53 s.", "VASP, optB88-vdW relaxation in a fixed cell for the elastic constants, 5 runs (8 atoms, 1,575 k-points): from 13 min (2 steps) to 3.1 h (6 steps) on 16 vCPUs, summing to 5.8 h.", "VASP, optB88-vdW single point for the elastic constants (8 atoms, 1,575 k-points): 9.8 min on 16 vCPUs (AMD EPYC).", "Together these used 96 vCPU-hours."]}}